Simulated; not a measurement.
{"formula": "Ba2CaCu2ZnO6", "space_group": "P4/mmm", "property": "band gap", "method": {"name": "HSE06, without phonons or spin–orbit coupling", "program": "dft", "known_error": "In our tests on nine magnetic oxides of copper, HSE06's gap was always wider than the measured one, by 1.4 eV on average."}, "notes": ["Whether the gap is direct is judged in the zone of the magnetic cell, which is twice as large as the crystal's primitive cell and folds its bands.", "The remaining notes are on the crystal's structure and ground state.", "r²SCAN can choose the wrong magnetic order, or give one to a crystal that really has none."], "values": {"band_gap_eV": 2.22, "gap_type": "indirect", "least_direct_gap_eV": 2.58, "sizes_of_the_largest_moments_within_atomic_spheres_μB": {"Cu": 0.65}}, "structure": {"cell": {"a": 3.861, "c": 12.456}, "sites": [["Ba", "2g", 0, 0, 0.2785], ["Ca", "1a", 0, 0, 0], ["Cu", "2h", 0.5, 0.5, 0.1201], ["Zn", "1d", 0.5, 0.5, 0.5], ["O", "2h", 0.5, 0.5, 0.3599], ["O", "4i", 0, 0.5, 0.1251]], "relaxed_in": "r²SCAN", "starting_structure": "a calculated one from the Alexandria database"}, "ground_state": {"method": "r²SCAN", "program": "dft", "energy_above_hull_meV_per_atom": 59, "band_gap_eV": 0.3, "magnetic_order": "antiferromagnetic"}, "run_times": {"this_property": ["HSE06 single point with band energies (24 atoms, 18 k-points, bands at 5 k-points, spin-polarised): 67 s on 16 vCPUs (AMD EPYC)."]}}